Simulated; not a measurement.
{"formula": "Sr4Mg3Pd2", "space_group": "C2/m", "property": "electric field gradients and quadrupole couplings", "method": {"name": "r²SCAN", "program": "our DFT code", "known_error": "In our tests on 74 crystals, 83 quadrupole couplings of various elements lay typically 10% from the measured ones, and within 25% four times in five, though small ones can be far off."}, "notes": ["The gradients are for atoms at rest. Vzz is the tensor's principal value of largest size. A coupling is the size of eQVzz/h, for the isotope's tabulated quadrupole moment Q (Stone, IAEA, INDC(NDS)-0833, 2021). A site's number counts its element's sites in the structure's order.", "The gradient at Pd is what is left of large parts that cancel. In our repeats of gradients over 0.3 × 10²¹ V/m² that passed our other checks, our DFT code's and VASP's sizes differed by over a quarter at 3 of 36 sites of Pd and 12 of 55 of Pt."], "caution": "Some of these results are doubtful; see the notes after them.", "structure": {"cell": {"a": 17.343, "b": 4.329, "c": 8.065, "beta": 110.45}, "sites": [["Sr", "4i", 0.2278, 0, 0.1826], ["Sr", "4i", 0.4214, 0, 0.6376], ["Mg", "2a", 0, 0, 0], ["Mg", "4i", 0.0936, 0, 0.7411], ["Pd", "4i", 0.4067, 0, 0.0503]], "relaxed_in": "r²SCAN", "starting_structure": "a calculated one from the Alexandria database"}, "values": {"sites": {"Sr1": {"Vzz_1e21_V_per_m2": 4.25, "asymmetry": 0.54, "isotope": "87Sr", "quadrupole_coupling_size_MHz": 31.3, "highest_NQR_line_MHz": 5.1}, "Sr2": {"Vzz_1e21_V_per_m2": -2.63, "asymmetry": 0.61, "isotope": "87Sr", "quadrupole_coupling_size_MHz": 19.4, "highest_NQR_line_MHz": 3.13}, "Mg1": {"Vzz_1e21_V_per_m2": 1.77, "asymmetry": 0.15, "Vzz_axis": "at 88° to its shortest bond (to Pd)", "isotope": "25Mg", "quadrupole_coupling_size_MHz": 8.53, "highest_NQR_line_MHz": 2.55}, "Mg2": {"Vzz_1e21_V_per_m2": 1.18, "asymmetry": 0.46, "Vzz_axis": "at 87° to its shortest bond (to Pd)", "isotope": "25Mg", "quadrupole_coupling_size_MHz": 5.66, "highest_NQR_line_MHz": 1.64}, "Pd": {"Vzz_1e21_V_per_m2": -4.99, "asymmetry": 0.87, "isotope": "105Pd", "quadrupole_coupling_size_MHz": 79.6, "highest_NQR_line_MHz": 21.5}}}, "ground_state": {"method": "r²SCAN", "program": "our DFT code", "energy_above_hull_meV_per_atom": 45, "magnetic_order": "none"}, "notes_on_the_results": {"notes": ["At Sr1, Sr2 and Pd, a coarser mesh of k-points may change the gradient by up to a quarter, or by 0.04 × 10²¹ V/m² where it is small.", "Where the asymmetry is near 1, Vzz's sign and axis say little."]}, "run_times": {"this_property": ["Our DFT code, r²SCAN single point with electric field gradients, 2 runs (9 atoms): 16 s (648 k-points) and 34 s (1,440 k-points) on 16 vCPUs (AMD EPYC)."]}}